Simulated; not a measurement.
{"formula": "Bi5CuS8", "space_group": "F-43m", "property": "Bader charges", "method": {"name": "r²SCAN+rVV10, with Bader's analysis of the density", "program": "our DFT code", "known_error": "In our tests on over 100 crystals, our DFT code's and VASP's mean charges of an element differed by 0.01 e in the median, and by about 0.3 e at most, in perchlorates, where our DFT code's match a calculation with all the electrons."}, "notes": ["A Bader charge is not an oxidation state: in a salt it's usually smaller, and in an alloy it also counts how the atoms share the space.", "Our own script averages the atoms' charges, and gives any maximum of the density on a bond between two like atoms of a non-metal or metalloid to those atoms.", "The values leave out spin–orbit coupling.", "The remaining notes are on the crystal's structure and ground state.", "r²SCAN+rVV10 puts Cu's and Ag's filled d levels too high, so such a compound's gap is typically 0.6 to 1.1 eV too narrow, and can close.", "With spin–orbit coupling a gap in r²SCAN+rVV10 is usually too narrow, so it needn't be nearer the real one than the gap without."], "caution": "The crystal's structure or ground state is in some doubt; see the notes after the results.", "values": {"mean_charges_e": {"Bi": 1.35, "Cu": 0.61, "S": -0.92}, "mean_basin_volumes_Å3": {"Bi": 23.0, "Cu": 16.1, "S": 29.7}}, "structure": {"cell": {"a": 11.387}, "sites": [["Bi", "4a", 0, 0, 0], ["Bi", "16e", 0.6191, 0.6191, 0.6191], ["Cu", "4c", 0.25, 0.25, 0.25], ["S", "16e", 0.3711, 0.3711, 0.3711], ["S", "16e", 0.8657, 0.8657, 0.8657]], "relaxed_in": "r²SCAN+rVV10", "starting_structure": "a calculated one from the Alexandria database"}, "ground_state": {"method": "r²SCAN+rVV10", "program": "our DFT code", "energy_above_hull_meV_per_atom": 91, "magnetic_order": "none"}, "notes_on_the_results": {"notes": ["The remaining notes are on the crystal's structure and ground state.", "Another structure of this formula, one from the Materials Project in space group C2, lies 80 meV per atom below the crystal."]}, "run_times": {"this_property": ["Our DFT code, r²SCAN+rVV10 single point with Bader charges (14 atoms, 5×5×5 k-mesh): 33 s on 4 vCPUs (AMD EPYC)."]}}